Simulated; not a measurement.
{"formula": "CaCd2Br6", "space_group": "C2/m", "property": "band gap", "method": {"name": "HSE06, without phonons or spin–orbit coupling, but for the values that name the coupling", "program": "dft"}, "notes": ["HSE06's band edges were sought on its k-mesh, at points where the ground state's bands lie at or near their edges, and where its own levels pointed to a narrower gap. So a place that symmetry doesn't fix is usually taken from those bands, and is only rough.", "Coordinates of k are in the reciprocal axes of the conventional cell."], "values": {"band_gap_eV": 4.18, "gap_type": "indirect", "valence_top_at": "near k = (0.82, 0.15, 0.35)", "conduction_bottom_at": "Γ", "least_direct_gap_eV": 4.28, "least_direct_gap_at": "Γ", "band_gap_with_spin_orbit_eV": 4.13}, "structure": {"cell": {"a": 17.137, "b": 4.059, "c": 7.869, "beta": 100.58}, "sites": [["Ca", "2a", 0, 0, 0], ["Cd", "4i", 0.3317, 0, 0.6635], ["Br", "4i", 0.1713, 0, 0.0936], ["Br", "4i", 0.1672, 0, 0.5804], ["Br", "4i", 0.4973, 0, 0.7414]], "relaxed_in": "r²SCAN+rVV10", "starting_structure": "a calculated one from the Alexandria database"}, "ground_state": {"method": "r²SCAN+rVV10", "program": "dft", "energy_above_hull_meV_per_atom": 9, "band_gap_eV": 3.55, "magnetic_order": "none"}, "notes_on_the_results": {"notes": ["The gap with spin–orbit coupling is HSE06's, less the 0.05 eV that the coupling takes from the gap in r²SCAN on this structure."], "on_the_method": {"known_error": "In our tests on ten ionic halides to which it gave 4 to 6 eV, HSE06 was 1.1 to 2.6 eV narrower than the measured band gap."}}, "run_times": {"this_property": ["HSE06 single point with band energies (9 atoms, 25 k-points, bands at 8 k-points): 18 s on 16 vCPUs (AMD EPYC).", "r²SCAN single point, 2 runs (9 atoms): 7 s (36 k-points) and 39 s (162 k-points) on 4 vCPUs (Intel Xeon).", "r²SCAN single point with band energies, 4 runs (9 atoms, 36 k-points): from 11 s (bands at 15 k-points) to 29 s (bands at 49 k-points) on 4 vCPUs, summing to 77 s.", "r²SCAN+SOC single point with band energies (9 atoms, 36 k-points, with a search for the band edges over many further k-points): 10 s on 16 vCPUs (AMD EPYC).", "Together these used 16 vCPU-minutes.", "Of these, the runs added for a study of the band edges with spin–orbit coupling (methods run: r²SCAN, r²SCAN+SOC) used 11 vCPU-minutes.", "A calculation may also rest on runs that weren't added for it."]}}